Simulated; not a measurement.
{"formula": "CsKCd2Sb2", "space_group": "P-3m1", "property": "band gap under pressure", "method": {"name": "r²SCAN+rVV10, from cells of slightly less and more volume with the shape and atoms relaxed, at 0 K", "program": "dft", "known_error": "In our tests of r²SCAN on nine mostly stiff crystals without moments, the gap's dE/d ln V was on average 1.0 eV from the measured one and its dE/dP 7 meV per GPa, though a soft crystal's error per GPa can be many times that."}, "notes": ["The slopes leave out spin–orbit coupling, which can change them.", "The remaining notes are on the crystal's structure and ground state.", "Without spin–orbit coupling, a narrow gap in r²SCAN+rVV10 of a compound of Sb, Te, Hg or Tl can be too wide as well as too narrow.", "With spin–orbit coupling a gap in r²SCAN+rVV10 is usually too narrow, so it needn't be nearer the real one than the gap without."], "values": {"gap_slope_with_pressure_meV_per_GPa": 124, "gap_slope_with_log_volume_eV": -2.52, "least_direct_gap_slope_with_log_volume_eV": -2.52, "hydrostatic_bulk_modulus_GPa": 20.3}, "structure": {"cell": {"a": 4.832, "c": 10.822}, "sites": [["Cs", "1a", 0, 0, 0], ["K", "1b", 0, 0, 0.5], ["Cd", "2d", "1/3", "2/3", 0.2767], ["Sb", "2d", "1/3", "2/3", 0.7319]], "relaxed_in": "r²SCAN+rVV10", "starting_structure": "a calculated one from the Alexandria database"}, "ground_state": {"method": "r²SCAN+rVV10", "program": "dft", "energy_above_hull_meV_per_atom": 21, "band_gap_eV": 0.53, "band_gap_with_spin_orbit_eV": 0.34, "magnetic_order": "none"}, "notes_on_the_results": {"notes": ["With 2% less and more volume (steps of 0.02 in ln V), and the shape and atoms relaxed, the pressure changes by +0.42 and −0.39 GPa, which is a bulk modulus of 20.3 GPa. Each 1% of volume changes a by 0.14% and c by 0.73%.", "The r²SCAN+rVV10 gap changes by +51 meV when squeezed and by −50 meV when stretched, so dE/d ln V is −2.52 eV and dE/dP is 124.0 meV per GPa.", "The gap stays direct, so the least direct gap has nearly the same slope."]}, "run_times": {"this_property": ["r²SCAN+rVV10 relaxation in a fixed cell, 5 runs (6 atoms, 243 k-points): from 6 s (1 step) to 13 s (3 steps) on 16 vCPUs (Intel Xeon), summing to 48 s.", "r²SCAN+rVV10 single point with band energies, 3 runs (6 atoms, 144 k-points, bands at 32 k-points): 18 to 38 s each on 4 vCPUs (Intel Xeon), summing to 74 s.", "Together these used 18 vCPU-minutes."]}}